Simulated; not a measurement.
{"material": "amorphous SiO₂/largely crystalline HfO₂ with an oxide layer of 75% Dy and 25% Lu", "family": "dipole layers between amorphous silica and largely crystalline hafnia", "design": {"dopant": "Dy", "codopant": "Lu", "share": 25}, "added_cations_1e14_per_cm2": {"Dy": 5.44, "Lu": 1.81}, "method": "Learned potentials made this structure. NEP89 quenched the two films, and PET-MAD relaxed them, and then, with every mass set to 25 u, melted the middle of the stack at 5000 K, held it at 3200 K for 4.5 ps, cooled it to 1400 K in 9 ps and then to 100 K, and relaxed it. r²SCAN in our DFT code at 500 eV (PAW, Γ point, dipole correction) then relaxed it for up to 12 steps, towards 0.12 eV/Å. Atoms tagged 0 stayed where the potentials put them, and those tagged 2 moved as one body. The undoped stacks' and crystalline oxides' values were calculated beforehand in our DFT code, with the same PAW files. A threshold shift is the vacuum step of a blank, which is the same stack with a layer of HfO₂, less this stack's. The learned potential is poor for open 4f shells, so it melted Y in place of Dy, and only the DFT relaxation tells the two apart. There Dy is trivalent, with its 4f electrons held in the core, so their levels are left out of the gap.", "check_against_measurements": "This method missed its check: for six elements, differences between mean shifts were 0.32 V off, where 0.25 was allowed and predicting no change gives 0.44. That supports a large change's direction, and not its size. The other quantities are unchecked. Measured with Dy alone, in other stacks: about −0.25 V from a 1 nm cap, of which an unknown share reached the interface (Van Elshocht et al., Journal of Vacuum Science and Technology B 27, 209, 2009). No measured shift was compared for Lu.", "limits": "There is no silicon channel, gate metal or fixed charge, and the layer was put at the interface by hand. The potentials have no explicit long-range electrostatics. PET-MAD's energies favour large dipoles more than r²SCAN's do, so it probably exaggerates differences between layers. The slab's free faces can set its gap. The melt's height is fixed by an assumed volume for each oxide, which the added thickness mostly repeats.", "note": "This is one small glass. Its step scatters from glass to glass by 0.6 to 1.2 V, depending on the layer, so only the mean of many is a prediction. A state's shares are as our DFT code divides it among the atoms, and another division would give other shares.", "caution": "Some of these results are doubtful; see the notes after them.", "zero_of_the_shifts": "The blank only adds HfO₂ to HfO₂, which should shift nothing, yet its vacuum step lies 0.26 ± 0.05 V from that of the stack with no layer, for an unknown cause. So the zero of these shifts is unsure by about that much, and those from the blank were mostly more negative than the measured ones.", "threshold_shift_of_all_cells_V": {"mean": -0.38, "standard_error": 0.07, "cells": 128, "mean_from_the_stack_with_no_layer": -0.116}, "r2SCAN": {"vacuum_step_hafnia_less_silica_eV": -0.789, "slab_gap_eV": 3.614, "highest_filled_state_shares": {"Si": 0.0, "O": 0.94, "Hf": 0.06, "Dy": 0.0, "Lu": 0.0}, "lowest_empty_state_shares": {"Si": 0.0, "O": 0.47, "Hf": 0.52, "Dy": 0.0, "Lu": 0.0}, "threshold_shift_V": -0.372, "largest_force_left_eV_per_angstrom": 0.087, "dopants": {"Dy": {"effective_coordination_number": 5.24, "oxygen_bond_angstrom": 2.238, "share_of_its_oxygens_on_Si": 0.4, "share_of_its_oxygens_on_Hf": 0.68}, "Lu": {"effective_coordination_number": 5.51, "oxygen_bond_angstrom": 2.227, "share_of_its_oxygens_on_Si": 0.42, "share_of_its_oxygens_on_Hf": 0.67}}, "Si_O_Si_bridges": 44, "oxygens_on_one_Si": 9, "O_O_bonds": 0}, "structure_from_the_learned_potentials": {"cell_angstrom": [10.5, 10.5, 29.0], "elements": "Si Si O O Si O Si O Si Si O O O O O O Si O O Si O O Si O O O O O Si O O O O Si O O Si Si O O Si O Si Si O O Si Si O O O O O O Si O O O O O O O Si O O Si O Si Si O O Si O O O O O O Hf O Hf O O O Hf O O O O O O O Hf O O Hf O O O Hf O Hf Hf Hf Hf O Hf O Hf Hf O Hf O O O O O Hf O O Hf Hf O O Hf Hf O O O O O O O O O Hf Hf O O O Hf O Hf Hf O Dy O O Dy O O O O O O Dy Dy O Dy Lu O Dy Lu O", "tags": "01010000111000011101111001001111111001100001110001010110001110011110111022211112211121111122122211112122122121122121211221212111121112221121111211111111111111111111", "positions_angstrom": [[4.026, 0.804, 5.991], [8.784, 4.672, 10.264], [7.85, 9.579, 5.144], [8.071, 6.048, 9.771], [6.425, 9.243, 5.902], [7.815, 1.216, 8.358], [9.622, 6.257, 5.82], [5.628, 2.714, 8.638], [4.888, 7.784, 10.808], [2.862, 2.408, 10.555], [2.584, 5.793, 11.707], [0.784, 2.546, 5.3], [5.471, 4.987, 5.351], [0.204, 5.222, 5.119], [9.85, 6.064, 7.438], [6.07, 7.655, 9.7], [7.021, 2.256, 9.3], [1.799, 9.833, 9.282], [6.724, 6.075, 7.412], [6.649, 6.278, 9.031], [10.263, 4.614, 9.629], [3.622, 3.744, 10.05], [9.297, 4.367, 13.43], [9.876, 7.841, 5.473], [8.093, 5.905, 5.31], [4.981, 9.22, 11.571], [2.8, 4.302, 5.239], [1.184, 4.244, 7.312], [3.883, 5.702, 12.731], [6.665, 1.686, 10.762], [3.502, 7.558, 10.038], [2.136, 1.919, 9.184], [4.498, 4.226, 12.9], [4.707, 4.012, 8.919], [5.604, 5.176, 9.563], [3.598, 0.368, 7.524], [8.024, 10.09, 8.268], [2.172, 6.721, 10.441], [5.036, 6.75, 12.09], [4.524, 2.376, 5.834], [1.084, 0.961, 5.603], [5.212, 10.276, 5.518], [9.383, 9.387, 5.714], [8.886, 9.721, 11.239], [8.776, 4.519, 11.87], [3.953, 1.267, 11.002], [1.238, 4.073, 5.7], [2.177, 0.593, 8.313], [4.113, 4.438, 7.491], [5.66, 0.474, 12.868], [6.049, 7.687, 5.504], [1.056, 7.813, 10.939], [2.629, 0.649, 5.122], [8.248, 9.614, 9.779], [6.908, 1.339, 12.29], [6.734, 9.429, 7.504], [9.28, 9.691, 7.32], [1.032, 0.646, 7.19], [7.994, 3.493, 9.524], [1.82, 2.713, 11.694], [1.656, 6.123, 9.037], [10.432, 10.447, 5.021], [4.257, 4.004, 5.934], [7.248, 2.408, 13.416], [8.451, 8.412, 12.06], [1.393, 9.418, 10.789], [10.458, 10.063, 11.23], [0.467, 5.274, 8.332], [3.997, 0.079, 12.13], [8.273, 0.393, 12.244], [2.531, 9.795, 11.832], [6.55, 6.152, 5.817], [5.566, 9.794, 23.167], [8.031, 8.375, 21.824], [3.016, 9.917, 23.28], [1.462, 9.986, 19.637], [1.536, 4.23, 18.11], [6.597, 2.822, 19.184], [6.109, 4.738, 19.055], [0.039, 9.945, 23.323], [9.867, 1.371, 22.97], [2.658, 6.48, 16.791], [6.93, 7.763, 17.21], [10.08, 2.995, 13.746], [9.634, 4.708, 22.837], [7.813, 7.42, 14.576], [9.35, 9.798, 18.686], [1.441, 1.375, 17.492], [5.006, 8.827, 14.737], [0.389, 4.747, 21.222], [3.127, 6.575, 23.208], [8.056, 4.523, 21.653], [2.917, 5.667, 18.511], [0.631, 3.034, 23.117], [8.5, 6.4, 23.298], [6.787, 9.979, 21.597], [7.121, 10.413, 14.827], [3.741, 1.349, 18.579], [5.482, 4.919, 21.104], [2.909, 2.828, 17.128], [5.595, 1.318, 21.361], [5.935, 8.037, 19.017], [4.27, 8.257, 22.718], [1.96, 3.03, 21.591], [0.173, 8.312, 19.083], [2.783, 8.284, 21.304], [1.672, 9.98, 21.674], [9.938, 5.615, 16.422], [4.322, 1.071, 22.971], [2.764, 10.116, 18.092], [9.644, 6.662, 19.027], [9.693, 8.05, 22.875], [0.44, 6.46, 23.179], [7.036, 6.495, 19.781], [2.861, 4.822, 21.363], [1.164, 8.894, 17.362], [5.848, 1.761, 23.979], [5.684, 1.171, 18.942], [0.313, 1.274, 21.262], [8.718, 2.98, 23.679], [6.996, 6.349, 21.78], [10.164, 1.208, 18.39], [8.106, 0.89, 22.249], [4.493, 2.34, 15.702], [4.39, 4.958, 22.872], [7.854, 6.009, 16.057], [0.726, 0.636, 14.345], [4.863, 6.365, 18.444], [7.805, 4.882, 17.824], [3.547, 3.035, 23.041], [0.24, 8.26, 21.225], [9.095, 1.21, 16.744], [1.729, 6.826, 19.549], [5.619, 6.787, 23.155], [2.8, 1.166, 21.449], [1.754, 6.484, 21.61], [4.956, 0.339, 15.208], [6.701, 9.991, 19.53], [6.079, 4.313, 23.659], [2.117, 3.659, 15.465], [1.195, 9.532, 15.416], [5.92, 5.468, 15.809], [9.868, 4.85, 18.314], [6.908, 2.828, 22.739], [3.499, 0.654, 13.624], [7.933, 9.73, 16.791], [9.645, 9.334, 15.275], [10.358, 5.594, 13.639], [9.111, 1.153, 14.519], [8.049, 4.616, 14.491], [4.192, 3.99, 18.24], [5.963, 0.425, 17.096], [3.465, 6.181, 14.224], [1.28, 7.86, 14.462], [9.698, 2.968, 18.999], [9.77, 7.684, 13.629], [5.807, 3.754, 14.491], [3.119, 10.238, 16.086], [4.583, 7.156, 16.016], [1.448, 5.711, 15.201], [5.485, 8.28, 21.046], [1.904, 2.294, 13.729], [6.622, 8.822, 13.412], [4.249, 8.864, 18.297]]}, "structure_after_r2SCAN": {"cell_angstrom": [10.5, 10.5, 29.0], "elements": "Si Si O O Si O Si O Si Si O O O O O O Si O O Si O O Si O O O O O Si O O O O Si O O Si Si O O Si O Si Si O O Si Si O O O O O O Si O O O O O O O Si O O Si O Si Si O O Si O O O O O O Hf O Hf O O O Hf O O O O O O O Hf O O Hf O O O Hf O Hf Hf Hf Hf O Hf O Hf Hf O Hf O O O O O Hf O O Hf Hf O O Hf Hf O O O O O O O O O Hf Hf O O O Hf O Hf Hf O Dy O O Dy O O O O O O Dy Dy O Dy Lu O Dy Lu O", "tags": "01010000111000011101111001001111111001100001110001010110001110011110111022211112211121111122122211112122122121122121211221212111121112221121111211111111111111111111", "positions_angstrom": [[4.026, 0.804, 5.991], [8.789, 4.659, 10.242], [7.85, 9.579, 5.144], [8.079, 6.05, 9.784], [6.425, 9.243, 5.902], [7.815, 1.216, 8.358], [9.622, 6.257, 5.82], [5.628, 2.714, 8.638], [4.905, 7.822, 10.725], [2.846, 2.429, 10.528], [2.656, 5.811, 11.668], [0.784, 2.546, 5.3], [5.471, 4.987, 5.351], [0.204, 5.222, 5.119], [9.85, 6.064, 7.438], [6.097, 7.668, 9.643], [7.033, 2.279, 9.282], [1.824, 9.816, 9.259], [6.724, 6.075, 7.412], [6.665, 6.269, 9.026], [10.282, 4.63, 9.644], [3.599, 3.761, 10.016], [9.304, 4.33, 13.391], [9.876, 7.841, 5.473], [8.093, 5.905, 5.31], [4.987, 9.273, 11.434], [2.8, 4.302, 5.239], [1.184, 4.244, 7.312], [3.966, 5.726, 12.671], [6.677, 1.776, 10.766], [3.526, 7.553, 9.963], [2.099, 1.92, 9.177], [4.642, 4.275, 12.77], [4.714, 4.016, 8.916], [5.609, 5.18, 9.566], [3.598, 0.368, 7.524], [8.024, 10.09, 8.268], [2.209, 6.715, 10.398], [5.078, 6.842, 12.053], [4.524, 2.376, 5.834], [1.084, 0.961, 5.603], [5.212, 10.276, 5.518], [9.383, 9.387, 5.714], [8.911, 9.739, 11.214], [8.75, 4.44, 11.838], [3.947, 1.283, 10.932], [1.238, 4.073, 5.7], [2.177, 0.593, 8.313], [4.113, 4.438, 7.491], [5.687, 0.445, 12.798], [6.049, 7.687, 5.504], [1.091, 7.796, 10.908], [2.629, 0.649, 5.122], [8.255, 9.603, 9.767], [6.934, 1.342, 12.267], [6.734, 9.429, 7.504], [9.28, 9.691, 7.32], [1.032, 0.646, 7.19], [8.019, 3.516, 9.43], [1.822, 2.745, 11.677], [1.67, 6.124, 9.005], [10.432, 10.447, 5.021], [4.257, 4.004, 5.934], [7.248, 2.357, 13.451], [8.456, 8.446, 12.043], [1.419, 9.397, 10.762], [10.486, 10.044, 11.197], [0.467, 5.274, 8.332], [4.018, 0.095, 12.051], [8.328, 0.456, 12.158], [2.56, 9.78, 11.798], [6.55, 6.152, 5.817], [5.559, 9.781, 23.063], [8.025, 8.362, 21.72], [3.009, 9.904, 23.176], [1.47, 9.979, 19.526], [1.573, 4.178, 18.058], [6.608, 2.79, 19.078], [6.124, 4.708, 18.951], [0.032, 9.932, 23.219], [9.861, 1.358, 22.866], [2.676, 6.449, 16.722], [6.93, 7.712, 17.123], [10.085, 2.962, 13.721], [9.628, 4.695, 22.733], [7.814, 7.377, 14.534], [9.358, 9.748, 18.56], [1.47, 1.354, 17.374], [4.988, 8.796, 14.674], [0.372, 4.735, 21.101], [3.12, 6.562, 23.104], [8.049, 4.51, 21.549], [2.932, 5.633, 18.441], [0.624, 3.021, 23.012], [8.494, 6.387, 23.194], [6.78, 9.966, 21.493], [7.156, 10.314, 14.705], [3.781, 1.309, 18.458], [5.483, 4.885, 20.998], [2.943, 2.802, 17.044], [5.589, 1.305, 21.257], [5.953, 8.017, 18.932], [4.264, 8.244, 22.614], [1.954, 3.017, 21.487], [0.192, 8.287, 18.974], [2.777, 8.271, 21.2], [1.665, 9.967, 21.57], [9.987, 5.556, 16.351], [4.316, 1.058, 22.867], [2.787, 10.084, 17.978], [9.658, 6.653, 18.897], [9.686, 8.037, 22.771], [0.434, 6.447, 23.075], [7.049, 6.475, 19.68], [2.854, 4.809, 21.259], [1.192, 8.877, 17.254], [5.842, 1.748, 23.875], [5.718, 1.137, 18.812], [0.31, 1.262, 21.166], [8.711, 2.967, 23.575], [6.99, 6.336, 21.676], [10.194, 1.149, 18.265], [8.1, 0.877, 22.145], [4.514, 2.306, 15.626], [4.383, 4.945, 22.768], [7.878, 5.96, 16.02], [0.735, 0.57, 14.228], [4.857, 6.353, 18.39], [7.859, 4.836, 17.779], [3.54, 3.022, 22.937], [0.232, 8.234, 21.118], [9.117, 1.153, 16.63], [1.744, 6.809, 19.448], [5.612, 6.774, 23.05], [2.794, 1.153, 21.345], [1.747, 6.471, 21.506], [4.999, 0.311, 15.11], [6.712, 9.964, 19.433], [6.072, 4.3, 23.554], [2.159, 3.65, 15.386], [1.246, 9.484, 15.3], [5.945, 5.405, 15.835], [9.916, 4.807, 18.244], [6.901, 2.815, 22.635], [3.532, 0.676, 13.543], [7.972, 9.644, 16.664], [9.69, 9.269, 15.197], [10.365, 5.56, 13.565], [9.123, 1.096, 14.442], [8.057, 4.598, 14.442], [4.223, 3.966, 18.146], [6.039, 0.407, 16.972], [3.552, 6.142, 14.182], [1.318, 7.812, 14.35], [9.731, 2.9, 18.879], [9.77, 7.653, 13.579], [5.814, 3.748, 14.446], [3.14, 10.22, 15.978], [4.622, 7.135, 16.0], [1.482, 5.681, 15.12], [5.473, 8.264, 20.944], [1.893, 2.255, 13.694], [6.59, 8.717, 13.337], [4.291, 8.852, 18.141]]}, "notes_on_the_results": {"known_limit": "Where our DFT code holds a lanthanide's 4f shell in the core, it uses pslibrary's PAW files with an added f projector. That projector was set by agreement with VASP, so a repeat in VASP isn't wholly independent. "}, "run_times": ["melt and quench of 2 cells with the learned potential PET-MAD, 64 runs (164 atoms): 1,991 to 6,834 s each on 4 vCPUs (AMD EPYC, Intel Xeon).", "r²SCAN relaxation in our DFT code, 128 runs (164 atoms): 151 to 884 s each on 16 vCPUs (AMD EPYC, Intel Xeon).", "HSE06 single point in our DFT code, 4 runs (164 atoms): 485 to 964 s each on 16 vCPUs (AMD EPYC, Intel Xeon)."]}